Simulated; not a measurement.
{"formula": "C9H20O4S2", "space_group": "P-1", "property": "relaxed structure and formation energy", "method": {"name": "r²SCAN+rVV10", "program": "dft", "known_error": "On molecular and organic crystals with hydrogen in our tests, none with a Hubbard U, it put 14 formation energies 0.1 eV per atom below their measured enthalpies, and made volumes 5% too small, on average. Its competing phases and elements may have used any of our builds. Put on one zero, their energies agreed within 0.13 meV per atom in nine of ten, but about one magnetic run in fifty ended in another state."}, "notes": ["The hull is built from a list of measured and predicted phases of these elements, in the same method. Most of those were relaxed by a learned potential and then loosely by DFT, which in a few left the potential's cell as it was.", "The formation energy leaves out zero-point energy, which matters with so much hydrogen.", "The cohesive energy is relative to free atoms, and not to free molecules.", "An organic compound can lie far above the hull and still keep, since its bonds change only over high barriers.", "The groups are judged by their atoms' distances, and leave out bonds to metals.", "A label such as C1 counts that element's sites, in the structure's order.", "The formation energy is relative to graphite, H₂ molecules, O₂ molecules and orthorhombic S₈.", "Our list of phases has no other structure of this formula, so none was compared.", "In a crystal of molecules, the gap in r²SCAN+rVV10 was typically 35 to 45% narrower than by G₀W₀ in our tests."], "structure": {"cell": {"a": 5.413, "b": 7.914, "c": 13.654, "alpha": 97.12, "beta": 95.99, "gamma": 90.72}, "sites": [["C", "2i", 0.0274, 0.2505, -0.0003], ["C", "2i", 0.0418, 0.2759, 0.1127], ["C", "2i", 0.176, 0.1567, 0.6037], ["C", "2i", 0.2399, 0.7611, 0.0488], ["C", "2i", 0.2514, 0.7864, 0.1618], ["C", "2i", 0.2707, 0.651, 0.5654], ["C", "2i", 0.3122, 0.2852, 0.1574], ["C", "2i", 0.3355, 0.6769, 0.677], ["C", "2i", 0.4399, 0.171, 0.6555], ["H", "2i", 0.0506, 0.6068, 0.8622], ["H", "2i", 0.0556, 0.8295, 0.8616], ["H", "2i", 0.1237, 0.1348, 0.9745], ["H", "2i", 0.0694, 0.6528, 0.5501], ["H", "2i", 0.1265, 0.355, 0.9738], ["H", "2i", 0.0732, 0.2719, 0.623], ["H", "2i", 0.0747, 0.0476, 0.6231], ["H", "2i", 0.1642, 0.6802, 0.1908], ["H", "2i", 0.1653, 0.9043, 0.1901], ["H", "2i", 0.1839, 0.14, 0.5235], ["H", "2i", 0.2634, 0.5726, 0.7121], ["H", "2i", 0.268, 0.7973, 0.7111], ["H", "2i", 0.3367, 0.6449, 0.0246], ["H", "2i", 0.3391, 0.8669, 0.0239], ["H", "2i", 0.3326, 0.5289, 0.5318], ["H", "2i", 0.3509, 0.7523, 0.5301], ["H", "2i", 0.41, 0.168, 0.1371], ["H", "2i", 0.4149, 0.3929, 0.1366], ["H", "2i", 0.4564, 0.7184, 0.3608], ["H", "2i", 0.4546, 0.9441, 0.3605], ["O", "2i", 0.2308, 0.1667, 0.3237], ["O", "2i", 0.2342, 0.4787, 0.3221], ["O", "2i", 0.3181, 0.0496, 0.8155], ["O", "2i", 0.3195, 0.3625, 0.8142], ["S", "2i", 0.3383, 0.3154, 0.2894], ["S", "2i", 0.433, 0.2003, 0.7863]], "relaxed_in": "r²SCAN+rVV10", "before_relaxation": {"source": "a measured one from the Crystallography Open Database", "space_group": "P-1", "cell": {"a": 5.545, "b": 8.187, "c": 13.867, "alpha": 96.46, "beta": 96.73, "gamma": 91.29}, "sites": [["C", "2i", 0.027, 0.2516, 0.0028], ["C", "2i", 0.0442, 0.2742, 0.1137], ["C", "2i", 0.1984, 0.162, 0.6073], ["C", "2i", 0.2357, 0.7605, 0.0458], ["C", "2i", 0.2523, 0.7825, 0.1571], ["C", "2i", 0.2808, 0.6651, 0.5671], ["C", "2i", 0.3087, 0.2847, 0.1599], ["C", "2i", 0.3462, 0.6824, 0.6767], ["C", "2i", 0.4527, 0.1767, 0.6631], ["H", "2i", 0.0343, 0.6272, 0.865], ["H", "2i", 0.0378, 0.8173, 0.865], ["H", "2i", 0.1063, 0.1533, 0.9817], ["H", "2i", 0.1073, 0.6616, 0.5521], ["H", "2i", 0.1087, 0.3432, 0.9817], ["H", "2i", 0.1131, 0.2599, 0.624], ["H", "2i", 0.1138, 0.0688, 0.6255], ["H", "2i", 0.1718, 0.6905, 0.1783], ["H", "2i", 0.1722, 0.8805, 0.1782], ["H", "2i", 0.2069, 0.1474, 0.5382], ["H", "2i", 0.2759, 0.5916, 0.7031], ["H", "2i", 0.2803, 0.7815, 0.7049], ["H", "2i", 0.3152, 0.6622, 0.0248], ["H", "2i", 0.3175, 0.8522, 0.0248], ["H", "2i", 0.344, 0.5651, 0.5388], ["H", "2i", 0.3485, 0.7568, 0.5406], ["H", "2i", 0.3863, 0.1858, 0.1385], ["H", "2i", 0.3902, 0.3755, 0.1378], ["H", "2i", 0.4613, 0.7308, 0.3553], ["H", "2i", 0.4606, 0.9205, 0.3538], ["O", "2i", 0.2289, 0.1653, 0.322], ["O", "2i", 0.2359, 0.4639, 0.3212], ["O", "2i", 0.3286, 0.0582, 0.819], ["O", "2i", 0.3302, 0.359, 0.8168], ["S", "2i", 0.3328, 0.3104, 0.2901], ["S", "2i", 0.4376, 0.2034, 0.7911]]}}, "values": {"formation_energy_eV_per_atom": -0.365, "energy_above_hull_meV_per_atom": 111, "cohesive_energy_eV_per_atom": 4.18, "band_gap_eV": 6.15, "gap_is_direct": false, "least_direct_gap_eV": 6.17, "density_g_per_cm3": 1.48, "volume_Å3_per_atom": 8.24, "magnetic_order": "none", "covalent_groups_of_non_metals_per_formula_unit": {"C9H20O4S2": 1}, "dimensions_of_bonding": 0, "is_polar": false, "nearest_neighbours_Å": {"C–H": 1.09, "O–S": 1.45}, "neighbours": {"C1, C2 and C4": "2 H at 1.09 to 1.10 Å (106 to 107° apart) and 2 C at 1.52 to 1.53 Å (C–C–C 110 to 112°)", "C3 and C6": "3 H at 1.09 Å and 1 C at 1.52 Å", "C5, C7, C8 and C9": "2 H at 1.09 Å (108 to 110° apart), 1 C at 1.52 to 1.53 Å and 1 S at 1.78 Å (C–C–S 109 to 112°)", "H1, H2, H3, H4, H5, H6, H7, H8, H9, H10, H11, H12, H13, H14, H15, H16, H17, H18, H19 and H20": "1 C at 1.09 to 1.10 Å", "O1, O2, O3 and O4": "1 S at 1.45 to 1.46 Å", "S1 and S2": "2 O at 1.45 to 1.46 Å (116 to 117° apart) and 2 C at 1.78 Å"}, "lowest_mixture_of_other_formulas": [{"formula": "CH4", "space_group": "I-43m", "share_of_atoms": 0.429, "formation_energy_eV_per_atom": -0.258, "structure_is_from": "the Materials Project"}, {"formula": "H2O", "space_group": "R-3", "share_of_atoms": 0.343, "formation_energy_eV_per_atom": -1.067, "structure_is_from": "the Materials Project"}, {"formula": "C", "share_of_atoms": 0.171}, {"formula": "S", "share_of_atoms": 0.057}], "energy_above_that_mixture_meV_per_atom": 111}, "measured": ["Measured at an unlisted temperature: a = 5.545 Å, b = 8.187 Å, c = 13.867 Å, α = 96.46°, β = 96.73° and γ = 91.29° (Acta Crystallographica E, 2003; COD 2202160). The relaxed volume is 7.0% smaller. In the measured cell, the relaxed fractional coordinates put every atom but H within 0.14 Å of its measured place, and every H within 0.31 Å. A measured place of H is often rough, above all where it was found with X-rays, which hardly see H and put it too near the atom that it is bonded to."], "notes_on_the_results": {"notes": ["DFT reaches this structure both by itself and after a learned potential has taken the relaxation's first steps. No distortion of lower symmetry was looked for, except any that an order of spins or orbitals brings, so the crystal may be unstable against one.", "Its volume ends 7% smaller than in the measured structure from which it began. The calculation leaves out thermal and zero-point expansion.", "The strongest bonds, judged by their lengths, form separate C₉H₂₀O₄S₂ groups, and the shortest contact between those is H–H at 2.12 Å. Between atoms other than H it is C–O at 3.23 Å.", "No moments survive from a start with parallel spins.", "The band gap is indirect, from the zone-boundary point k = (0, 0, 0.5) to Γ. At their nearest, the two edges' k-points lie 0.23 Å⁻¹ apart. The least direct gap lies at Γ. Here k is in the reciprocal axes of the conventional cell."]}, "run_times": {"relaxation_and_ground_state": ["The learned potential PET-MAD, first guess at the structure, which DFT may not use (70 atoms): 39 s on 4 vCPUs (AMD EPYC).", "r²SCAN+rVV10 single point, 2 runs (70 atoms, 16 k-points, spin-polarised): 13 to 14 s each on 16 vCPUs (AMD EPYC).", "r²SCAN+rVV10 relaxation, 4 runs (70 atoms): from 16 s (12 k-points, 8 steps) to 26 s (80 k-points, 2 steps) on 16 vCPUs (AMD EPYC), summing to 82 s.", "r²SCAN+rVV10 single point with band energies, 2 runs (70 atoms, 18 k-points): 11 s (bands at 29 k-points) and 35 s (bands at 109 k-points) on 16 vCPUs (AMD EPYC).", "Together these used 44 vCPU-minutes."]}}